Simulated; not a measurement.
{"fragment": "CH", "formula": "CH", "face": "TiSi(210)", "about": "Part of a network of reactions for the thermal atomic layer deposition of TiSi on itself. The slab was cut from the crystal at rev-vdW-DF2's lattice (a = 6.520, b = 3.632, c = 4.994 Å), and is 8.2 Å thick, with its lowest 56% of atoms held and Si outermost. In rev-vdW-DF2 it had the lowest surface energy of 38 endings of 9 low-index faces that aren't polar, each in its smallest cell, at chemical potentials midway between those of the film's equilibria with its two neighbouring solids. In rev-vdW-DF2's tests of this slab with Cl, CO and an adatom, a finer k-mesh than the energies' moved an energy of adsorption by up to 0.005 eV (0.3%), a wider cell (where the site was the same) by 0.006 eV (0.4%), and more held layers by 0.03 eV (1.6%), where the percentages are of those energies' mean size.", "method": "Plane-wave PAW DFT. rev-vdW-DF2 made the structures and vibrations, from starts that learned potentials proposed, and r²SCAN+rVV10, optB88-vdW and RPBE are single points on those structures. optB88-vdW is close kin to rev-vdW-DF2, so their agreement shows little, and RPBE has no dispersion, so it binds large fragments too weakly. A star marks what is adsorbed. Each fragment is alone in its cell on a clean face, where a film that grows is crowded and rough. Energies are electronic, with no zero-point energy unless they say so. The slab is Ti32Si32, with its lowest 36 atoms held, in a cell of 0.97 nm² by 22.5 Å, with a dipole correction. Its k-mesh is 2×2 shifted for structures and 3×3 shifted for energies, which are extrapolated from a Gaussian smearing of 0.2 eV. Each energy had a search for lower electronic states. rev-vdW-DF2's also tested for a magnet, and the other methods have spin only where it found one. Free molecules and solids were relaxed in rev-vdW-DF2 too, in cells and meshes of their own, and each method has one cutoff for them and the slab. Atoms count as bonded within 1.22 times the sum of their covalent radii plus 0.1 Å, and hollows of different stacking aren't told apart. Wavenumbers are with the slab held still, so by the reduced mass the stretch of a bond to one of its atoms is too low, by up to about half where that atom is much the lighter.", "search": "The learned potential PET-MAD relaxed 32 starts, which were made by docking it at random sites. It then tried 16 changes to the lowest. Another learned potential relaxed 48 more starts. DFT relaxed 3 of the proposed structures.", "known_errors": ["Against 9 binding energies of H, O and small molecules on Ru, Rh and Ir, derived from measurements, the mean absolute error was 0.33 eV (29% of the mean size) in rev-vdW-DF2, 0.49 (43%) in r²SCAN+rVV10, 0.33 (29%) in optB88-vdW and 0.29 (25%) in RPBE. In rev-vdW-DF2, all of them were too strong. RPBE's error is mostly that of NH₃ and two alkanes, which it binds too weakly or not at all. In rev-vdW-DF2, 7 differences between them of over 0.2 eV (0.61 on average) were 25% off, and 100% had the right sign. So rev-vdW-DF2 missed our pass mark (0.2 eV and 25%, with differences under 50% off and 85% right in sign). Trends between faces are barely tested. No measured case had a halogen, a precursor or a large ligand, or was on Mo or a compound.", "A random 75 early fragments were searched again, about three times as hard and from another seed. In rev-vdW-DF2 that found a state over 0.1 eV lower (3% of a mean formation energy) in 6 of them, by at most 0.8 eV. The larger ones among them had had about 50 to 65 starts on PET-MAD, where later ones have 112."], "formation_energy_eV": {"reaction": "CH4(g) → CH* + 1.5 H2(g)", "rev-vdW-DF2": 1.19, "r²SCAN+rVV10": 1.28, "optB88-vdW": 1.17, "RPBE": 1.6, "range": "0.43 eV, 33% of their mean size (0.11 eV without RPBE)", "signs": "agree"}, "in_rev-vdW-DF2": {"bonded": "C to 1 Si and 2 Ti", "bonds_to_the_slab_Å": {"C1–Si(s)": [1.88], "C1–Ti(s)": [2.02, 2.14]}, "own_bonds_Å": {"C1–H2": 1.1}, "bader_charge_e": -1.43, "bader_charges_e": {"C1": -1.5, "H2": 0.07}, "work_function_eV": {"clean": 4.59, "with_it": 4.55}, "d_band_centre_of_the_bonded_atoms_when_clean_eV": 1.05, "largest_move_of_a_slab_atom_Å": 0.15, "wavenumbers_cm-1": "317 408 442 555 706 3011", "poses_and_their_eV_above_it_on_the_structures_mesh": [["C to 1 Si and 2 Ti", 0.0], ["C to 1 Si and 2 Ti", 0.11], ["C to 2 Si and 2 Ti", 0.25]], "structure_Å": "C1 0.00 0.00 0.75; H2 0.14 -0.36 1.78; Ti(s) 1.18 -0.95 -0.76; Ti(s) -1.66 0.30 -0.36; Si(s) 0.54 1.67 0.08"}, "run_times": ["a search for a fragment's poses with the learned potential PET-MAD (66 atoms): 104 s on 16 vCPUs (AMD EPYC).", "relaxations with a learned potential, and not DFT (66 atoms): 5 s on one shared H100.", "rev-vdW-DF2 relaxation of a slab, 4 runs (64 to 66 atoms): 34 to 52 s each on 16 vCPUs (AMD EPYC, Intel Xeon).", "rev-vdW-DF2 single point on a slab, with a search for lower electronic states, 3 runs (64 to 66 atoms): 15 to 281 s each on 16 vCPUs (AMD EPYC, Intel Xeon).", "r²SCAN+rVV10 single point on a slab, with a search for lower electronic states, 2 runs (64 to 66 atoms): 120 to 273 s each on 16 vCPUs (Intel Xeon).", "optB88-vdW single point on a slab, with a search for lower electronic states, 2 runs (64 to 66 atoms): 27 to 37 s each on 16 vCPUs (AMD EPYC, Intel Xeon).", "RPBE single point on a slab, with a search for lower electronic states, 2 runs (64 to 66 atoms): 58 to 59 s each on 16 vCPUs (Intel Xeon).", "rev-vdW-DF2 force constants of an adsorbate by finite differences in the DFT code (66 atoms): 103 s on 16 vCPUs (AMD EPYC)."]}